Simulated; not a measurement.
{"formula": "Rb2LiRhBr6", "space_group": "P-3m1", "property": "Bader charges", "method": {"name": "r²SCAN+rVV10, with Bader's analysis of the density", "program": "our DFT code", "known_error": "In our tests on over 100 crystals, our DFT code's and VASP's mean charges of an element differed by 0.01 e in the median, and by about 0.3 e at most, in perchlorates, where our DFT code's match a calculation with all the electrons."}, "notes": ["A Bader charge is not an oxidation state: in a salt it's usually smaller, and in an alloy it also counts how the atoms share the space.", "Our own script averages the atoms' charges, and gives any maximum of the density on a bond between two like atoms of a non-metal or metalloid to those atoms.", "The remaining notes are on the crystal's structure and ground state.", "The crystal lies 6 meV per atom above another structure of this formula, one from our own calculations in space group Pnnm.", "In our tests on compounds of Rh, Ir, Pd, Pt or Au with oxygen or a halogen, the gap in r²SCAN+rVV10 was typically 30 to 50% narrower than HSE06's, which may itself be too wide."], "values": {"mean_charges_e": {"Rb": 0.87, "Li": 0.9, "Rh": 0.71, "Br": -0.56}, "mean_basin_volumes_Å3": {"Rb": 29.0, "Li": 3.6, "Rh": 14.5, "Br": 35.3}}, "structure": {"cell": {"a": 7.266, "c": 6.295}, "sites": [["Rb", "2d", "1/3", "2/3", 0.2701], ["Li", "1a", 0, 0, 0], ["Rh", "1b", 0, 0, 0.5], ["Br", "6i", 0.1623, 0.8377, 0.7295]], "relaxed_in": "r²SCAN+rVV10", "starting_structure": "a calculated one, made by putting other elements into a structure from the Materials Project or the Crystallography Open Database and relaxing it with the learned potential PET-OMat"}, "ground_state": {"method": "r²SCAN+rVV10", "program": "our DFT code", "energy_above_hull_meV_per_atom": 6, "magnetic_order": "none"}, "run_times": {"this_property": ["Our DFT code, r²SCAN+rVV10 single point with Bader charges (10 atoms, 150 k-points): 24 s on 4 vCPUs (Intel Xeon)."]}}